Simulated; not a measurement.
{"formula": "Mg2Rh5GeB2", "space_group": "P4/mbm", "property": "surface energy and work function", "of": {"face": "(2 1 0)", "terminations": ["Mg, with RhGe (out of Rh3Ge) at 0.10 Å and Mg at 0.83 Å beneath it as cut", "Mg, with 2 Rh (out of Rh3Ge) at 0.10 Å and Mg at 0.83 Å beneath it as cut"]}, "method": {"name": "r²SCAN on a slab", "program": "dft", "known_error": "In our r²SCAN tests, work functions were 0.2 eV too low on average and up to 0.7 (37 faces of 16 crystals), and five elements' mean surface energies within 21% of measurement; compounds' are untested."}, "notes": ["The surface stress is rough: in our test on one face of a metal, it went from 0.8 to 1.9 N/m with the mesh and the thickness.", "The cut isn't flat, but goes round some atoms.", "The cut breaks 23.1 Mg–Rh (2.72 to 2.92 Å), 13.2 Rh–Ge (2.56 Å), 13.2 Rh–Rh (2.76 to 2.97 Å), 6.6 Mg–B (2.65 to 2.83 Å) and 3.3 Rh–B (2.20 Å) bonds per nm², for the two new faces together.", "The slab's two sides differ, so its energy and stress are their means, and any pair of numbers is in the order of the terminations.", "The slab is bare and stoichiometric. A learned potential (PET-OMat) chose its cut and starting positions, from which r²SCAN relaxed it, with its middle held. A reconstruction may have been missed, and no other thickness was tried."], "caution": "Some of these results are doubtful; see the notes after them.", "structure": {"cell": {"a": 9.331, "c": 2.909}, "sites": [["Mg", "4g", 0.1746, 0.6746, 0], ["Rh", "2c", 0, 0.5, 0.5], ["Rh", "8j", 0.0726, 0.2131, 0.5], ["Ge", "2a", 0, 0, 0], ["B", "4g", 0.375, 0.875, 0]], "relaxed_in": "r²SCAN", "starting_structure": "a measured one from the Crystallography Open Database", "slab": {"atoms": 60, "thickness_A": 12.5, "surface_cell": {"a": 2.91, "b": 20.86, "gamma": 90.0}}}, "values": {"mean_surface_energy_J_per_m2": 2.03, "work_function_eV": [4.41, 4.29], "mean_tensile_surface_stress_averaged_over_directions_N_per_m": 1.9, "outer_atoms_move_out_from_slab_middle_A": [{"Mg": -0.05}, {"Mg": -0.12}]}, "ground_state": {"method": "r²SCAN", "program": "dft", "energy_above_hull_meV_per_atom": 0, "magnetic_order": "none"}, "notes_on_the_results": {"notes": ["The final run, on a finer mesh than the relaxation's, leaves forces of up to 0.14 eV/Å, so the moves are rough.", "Another cut of this face gives 2.08 J/m², as the mean of its two sides."]}, "run_times": {"this_property": ["The learned potential PET-OMat, first guess at the structure, which DFT may not use (20 atoms): 11 s on 4 vCPUs (AMD EPYC).", "The learned potential PET-OMat, screening and relaxations of candidate slabs, 3 runs (at most 112 atoms): from 40 s (1 face) to 3.2 min (9 faces) on 16 vCPUs (AMD EPYC), summing to 5.2 min.", "r²SCAN relaxation in a fixed cell, 6 runs (cell with vacuum): from 54 s (40 atoms, 39 k-points, 5 steps) to 2.8 min (60 atoms, 26 k-points, 5 steps) on 16 vCPUs (AMD EPYC), summing to 11 min.", "r²SCAN single point, 10 runs: from 22 s (20 atoms, 950 k-points) to 2.1 min (80 atoms, 50 k-points, cell with vacuum) on 16 vCPUs (AMD EPYC), summing to 12 min.", "Together these used 7.7 vCPU-hours.", "These runs were for 6 cuts of its faces together."]}}